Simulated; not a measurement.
{"formula": "LaFeRhP2", "space_group": "I-4m2", "property": "magnetic ground state among collinear orders", "method": {"name": "r²SCAN", "program": "dft", "known_error": "On metals of V to Ni other than oxides and halides in our tests, it told rightly whether a magnet has a net moment or is an antiferromagnet in 82 of 96, made strong magnets' net moments 14% too large on average, and gave moments to 13 of 22 that have no magnetic order. Its competing phases and elements may have used any of our builds. Put on one zero, their energies agreed within 0.13 meV per atom in nine of ten, but about one magnetic run in fifty ended in another state."}, "notes": ["The moments are spins alone, and a site's is that within a sphere whose radius is about 0.4 of its atom's shortest bond.", "r²SCAN puts the magnetic metals Cr, Fe and Co too low in energy beside many of their compounds, so one that has been made can seem unstable, most of all where that element is among its competing phases.", "Plain r²SCAN's moments in the antiferromagnetic metals that we tested were about right where the measured ones are large, but 1 to 2 μB too high where those are about 2 μB or less. Plain r²SCAN also gives moments, small or large, to many metals that have no magnetic order."], "caution": "Some of these results are doubtful; see the notes after them.", "structure": {"cell": {"a": 3.983, "c": 10.954}, "sites": [["La", "2a", 0, 0, 0], ["Fe", "2c", 0, 0.5, 0.25], ["Rh", "2d", 0, 0.5, 0.75], ["P", "4e", 0, 0, 0.3569]], "relaxed_in": "r²SCAN", "starting_structure": "a calculated one from the Alexandria database"}, "values": {"magnetic_order": "antiferromagnetic", "kind_of_order_is_decided_in_this_method": true, "net_moment_μB_per_formula_unit": 0.0, "site_moments_μB": {"Fe": [2.3, -2.3]}, "list_of_orders": [{"order": "the ground state's order (spins opposed in all of the Fe–Fe pairs at 3.98 Å and half at 6.16 Å)", "energy_meV_per_magnetic_atom": -156}, {"order": "spins opposed in half of the Fe–Fe pairs at 3.98 Å and half at 6.16 Å", "energy_meV_per_magnetic_atom": -76}, {"order": "parallel spins", "energy_meV_per_magnetic_atom": 0}, {"order": "spins opposed in none of the Fe–Fe pairs at 3.98 Å and all at 6.16 Å", "energy_meV_per_magnetic_atom": 37}]}, "ground_state": {"method": "r²SCAN", "program": "dft", "energy_above_hull_meV_per_atom": 46}, "notes_on_the_results": {"notes": ["By their coarse meshes of k-points, the list's energies can be several meV off.", "Spins are opposed in all of the Fe–Fe pairs at 3.98 Å and in none at 5.63 Å. The spins form alternating (110) layers, 2.8 Å apart.", "This is the lowest state found from ten collinear starts. The list's distances and energies, per Fe, are from rougher runs with fewer k-points, on one structure close to the final one. With the two compared states relaxed and with the full k-points, this state lies 160 meV per Fe below parallel spins."]}}